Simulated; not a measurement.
{"formula": "MoO2", "space_group": "P4_2/mnm", "property": "core-level shift in X-ray photoemission", "of": {"line": "O 1s", "reference": "IrO₂, in space group 136"}, "method": {"name": "r²SCAN without a U or spin–orbit coupling, with a core electron lifted to the Fermi level on one atom in a supercell of 48 atoms, and the valence electrons relaxed (ΔSCF). Our own script subtracts the reference crystal's result", "program": "VASP 6.6.1", "known_error": "Our only tests on magnets were ten lines of Fe, Co, Ni, NiO, Co₃Sn₂S₂, CuBi₂O₄ and VN (to which r²SCAN gives moments), of which divalent Cu's lay 1.5 eV below the measured one, and the others from 0.7 below to 0.4 above, while in ionic oxides without moments most lines were about 1 eV too high."}, "notes": ["The spins were started in the crystal's ferromagnetic order, but without its U. The reference, IrO₂, is calculated with no moments allowed, so any shift includes what the moments themselves do.", "A positive shift is a higher binding energy than the reference's. The initial-state part is from the level's depth in the ground state, and the screening part is positive where the hole is screened less well than in the reference. Satellites, vibrations and surfaces are left out.", "The level's depth is from the crystal's own cell, and the screening part from two runs of the supercell with the same settings, with the hole and without. There the hole's atom is a species of its own, and the others may have softer PAW files.", "The reference was calculated at its measured structure.", "The remaining notes are on the crystal's structure and ground state.", "r²SCAN+U can choose the wrong magnetic order, or give one to a crystal that really has none."], "caution": "Some of these results are doubtful; see the notes after them.", "values": {"binding_energy_from_the_fermi_level_eV": 529.86, "binding_energy_shift_eV": -0.14, "initial_state_part_eV": -0.49, "screening_part_eV": 0.35, "counted_from": "the Fermi level", "reference_counted_from": "the Fermi level"}, "structure": {"cell": {"a": 4.655, "c": 3.201}, "sites": [["Mo", "2a", 0, 0, 0], ["O", "4f", 0.3033, 0.3033, 0]], "relaxed_in": "r²SCAN+U (U = 2.7 eV on Mo)", "starting_structure": "a calculated one from the Materials Project"}, "ground_state": {"method": "r²SCAN+U", "program": "our DFT code", "energy_above_hull_meV_per_atom": 0, "magnetic_order": "ferromagnetic"}, "notes_on_the_results": {"notes": ["A magnetic oxide or halide that has no gap here may be a false metal, whose orbitals can rearrange throughout the supercell once the hole lowers the symmetry, and so make the hole too cheap. A cell of 24 atoms gives the same cost within 0.1 eV, which shows no sign of such a rearrangement. It doesn't tell whether the real crystal has a gap.", "The remaining notes are on the crystal's structure and ground state.", "The crystal's relaxation moved far from the starting structure.", "The crystal's relaxation began in space group P2_1/c with 12 atoms in the primitive cell, and ended within 0.03 Å of the higher symmetry of space group P4_2/mnm.", "Learned potentials relaxed some other structures of this formula and put them higher, and DFT didn't calculate them, so one may still be lower.", "The crystal comes out as a metal with its U, which suits insulators: a U favours moments, and an order of charges or orbitals that would open a gap can be missed.", "A U works against bonds between atoms of Mo or W, and favours moments in their place: in our tests with r²SCAN, it removed the pairs of MoO₂'s measured structure, and took the real La₂Mo₂O₇ from 9 to 67 meV per atom above the hull. Here such atoms have moments and lie near enough to bond, so those moments, the structure and any gap may be false, and the crystal may seem more stable than it is."]}, "run_times": {"this_property": ["VASP, r²SCAN ground state with its core levels, 2 runs: 61 s (6 atoms, 1,408 k-points) and 6.3 min (12 atoms, 672 k-points, spin-polarised) on 16 vCPUs (AMD EPYC).", "VASP, r²SCAN ΔSCF core-level binding energy from a ground state and a core-hole run, 3 runs: from 4.8 min (24 atoms, 96 k-points, spin-polarised) to 25 min (48 atoms, 48 k-points, spin-polarised) on 16 vCPUs, summing to 44 min.", "Together these used 14 vCPU-hours.", "Its runs, timed or not, include those on its reference."]}}